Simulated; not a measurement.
{"formula": "MnTi(BO3)2", "space_group": "R-3", "property": "altermagnetism and spin splitting", "method": {"name": "r²SCAN+U (U = 1.7 eV on Mn and 1.4 eV on Ti)", "program": "dft", "known_error": "Its classing of a given order agreed with a second analysis for all 137 antiferromagnets in our tests, so it is as sure as the calculated order and structure."}, "notes": ["These values belong to the calculated collinear order, which may well not be the real one, and another order would have others.", "The remaining notes are on the crystal's structure and ground state.", "In our tests on oxides of divalent Mn or Ni, the gap in r²SCAN with a U was mostly too narrow, by up to 1.8 eV.", "r²SCAN+U can choose the wrong magnetic order, or give one to a crystal that really has none."], "caution": "The crystal's structure or ground state is in some doubt; see the notes after the results.", "structure": {"cell": {"a": 4.715, "c": 14.923}, "sites": [["Mn", "3a", 0, 0, 0], ["Ti", "3b", 0, 0, 0.5], ["B", "6c", 0, 0, 0.2437], ["O", "18f", 0.027, 0.3044, 0.2444]], "relaxed_in": "r²SCAN+U (U = 1.7 eV on Mn and 1.4 eV on Ti)", "starting_structure": "a calculated one from the Open Quantum Materials Database"}, "values": {"is_altermagnet": false, "largest_spin_moment_within_a_sphere_μB": 4.31}, "ground_state": {"method": "r²SCAN+U", "program": "dft", "energy_above_hull_meV_per_atom": 4, "magnetic_order": "antiferromagnetic", "kind_of_order_is_decided_in_this_method": false}, "notes_on_the_results": {"notes": ["In the calculated order, spins are opposed in 2/3 of the Mn–Mn pairs at 4.71 Å and in 1/3 at 5.67 Å. The real crystal's pattern can be another.", "It isn't an altermagnet, since a translation takes one spin's atoms to the other's, which makes the two spins' bands the same at every k-point. None of the orders that were searched is one.", "The remaining notes are on the crystal's structure and ground state.", "The magnetic order is undecided, since the lowest states are too close to rank with confidence.", "The gap depends on the order: in r²SCAN+U and on the same k-points, another state, with a net moment of 5.0 μB per formula unit, has a gap that is 0.14 eV narrower."]}}